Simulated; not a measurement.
{"formula": "CaAgF3", "space_group": "Pnma", "property": "spin–orbit splittings at the band edges", "method": {"name": "r²SCAN with spin–orbit coupling", "program": "dft", "known_error": "In our tests on 11 semiconductors with no atom heavier than tellurium, r²SCAN's split-off energies were typically 5% under the measured ones (in Carrier and Wei, arXiv:cond-mat/0403409), while its gaps are usually too narrow, and its spin splittings have had only one test against measurement (Sakano et al., arXiv:1205.3005)."}, "notes": ["The bands, and so the gap, were made self-consistent with spin–orbit coupling, with no atom moved.", "The crystal has an inversion, which with time reversal keeps every level twofold, so no band's spins are split.", "Coordinates of k are in the reciprocal axes of the conventional cell.", "The remaining notes are on the crystal's structure and ground state.", "r²SCAN puts Cu's and Ag's filled d levels too high, so such a compound's gap is typically 1 to 2 eV too narrow, and can close."], "caution": "The crystal's structure or ground state is in some doubt; see the notes after the results.", "values": {"r²SCAN_gap_without_the_coupling_eV": 2.72, "r²SCAN_gap_with_the_coupling_eV": 2.64, "valence_top_at": "near k = (0, 0.33, 0.5)", "conduction_bottom_at": "Γ", "valence_spin_splitting_meV": 0, "valence_spin_splitting_coefficient_α_eV_Å": 0, "conduction_spin_splitting_meV": 0, "conduction_spin_splitting_coefficient_α_eV_Å": 0}, "structure": {"cell": {"a": 6.073, "b": 8.446, "c": 5.868}, "sites": [["Ag", "4c", 0.0586, 0.25, 0.4802], ["Ca", "4a", 0, 0, 0], ["F", "4c", 0.437, 0.25, 0.6233], ["F", "8d", 0.1949, 0.5675, 0.6907]], "relaxed_in": "r²SCAN", "starting_structure": "a calculated one from the Alexandria database"}, "ground_state": {"method": "r²SCAN", "program": "dft", "energy_above_hull_meV_per_atom": 69, "magnetic_order": "none"}, "notes_on_the_results": {"notes": ["Without the coupling, neither edge is a threefold level that lies clear of the other bands, so no split-off energy is given.", "The remaining notes are on the crystal's structure and ground state.", "Only estimates put some other structures of this formula higher, so one may still be lower. They rest partly on a stored DFT result in the DFT code's r²SCAN+rVV10, shifted by a fit to the scale of the DFT code's r²SCAN, and partly on a structure that a learned potential relaxed, and DFT didn't."]}, "run_times": {"this_property": ["r²SCAN+SOC single point with band energies (20 atoms, 36 k-points, with a search for the band edges over many further k-points): 20 s on 16 vCPUs (AMD EPYC)."]}}